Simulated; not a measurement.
{"step": "H in the O vacancy + H on a nearby anion → the vacancy + H₂, in a cell of charge +2", "site": "a vacancy of O", "place": "2.2 Å into the amorphous InGaZnO₄ from interface 1, amorphous InGaZnO₄ under amorphous SiO₂", "stack": "amorphous SiO₂ on amorphous InGaZnO₄", "series": ["the reactions of one O vacancy (at O130, a vacancy of O) in a stack of amorphous SiO₂ on amorphous InGaZnO₄, by the reagent", "the step H in the O vacancy + H on a nearby anion → the vacancy + H₂, in a cell of charge +2, at the O vacancy of amorphous InGaZnO₄ in a stack of amorphous SiO₂ on amorphous InGaZnO₄, by its depth at interface 1, amorphous InGaZnO₄ under amorphous SiO₂"], "model": "The clean cell has 245 atoms and is 11.0 × 11.0 Å in the plane. It repeats 14 Å of amorphous InGaZnO₄ and 12 Å of amorphous SiO₂, with no vacuum. The periodic stack has 14 Å of amorphous InGaZnO₄ and 12 Å of amorphous SiO₂, with two abrupt interfaces and no hydrogen. Both glasses were melted and quenched together, with walls to keep their cations from mixing, on the learned potential NEP89, and then annealed on the learned potential PET-MAD, while a restraint kept the layers from polarising along the normal. This one was chosen from 8 that r²SCAN relaxed, by their energies, gaps, built-in fields and odd coordinations. r²SCAN aged it by keeping whichever of 644 local disturbances lowered it, and relaxed its atoms and its period at a fixed area. The disorder of so small a cell leaves a built-in field of about 0.6 V/nm in the amorphous SiO₂, in r²SCAN. It is one model of many possible local structures.", "method": "Plane-wave PAW DFT in our DFT code, with waves that fade out about a cutoff of 510 eV and end at 561, the one k-point (¼, ¼, ¼) and 0.01 eV of Gaussian smearing. A model of springs sketched routes for this step, with its possible partners and the sides from which they meet. A learned potential followed those, and proposed 4 routes. The meta-GGA r²SCAN took a single point at each one's top, and relaxed the ends of each, with all atoms free in a fixed lattice. It ran a climbing-image nudged elastic band of five inner images on 1 of them. The screened hybrid HSE06 then relaxed that route's ends and band again. The values in the double range-separated hybrid HISS are single points on HSE06's structures. A charge's periodic images are removed by this study's own solution of Komsa and Pasquarello's model for layered dielectrics. A band edge is the bulk's in the same functional, lined up by the potential in its layer. Every functional's start, top and end were solved with a search for lower electronic states. This is one step at one site of one model, and another mechanism can be lower. The energies have no vibrations, tunnelling or temperature.", "known_errors": "Against 10 measured activation energies of H₂'s reaction with dangling bonds and of the H's loss, with zero-point terms, HSE06 was 0.35 eV off on average (16% of their size). That missed our marks, but beat predicting no change between like cases. The others' mean misses were: HISS 0.36 eV (17%), r²SCAN 0.39 eV (18%). At the Si and Ge of a channel, its barriers counted from H₂ in the gas were on average 0.33 eV too low (21%), and its energies to free an H atom 0.48 eV too high (18%). Some of the measured barriers count from H₂ dissolved in the oxide, which could move that first error by 0.1 eV (6%) either way. Those are all in Si, SiGe, SiC or SiO₂, and no other material's, passivant's or step's energy was checked. In 162 cases drawn at random, a wider search from another seed found a top over 0.1 eV lower in r²SCAN for 11, by up to 1.05 eV (65% of its barrier). In 124 cases, VASP's r²SCAN barrier on the same structures differed by 0.01 eV on average (0.9%).", "notes": ["The two paths differ in whether Zn49–O178 changes, so some of the functionals' spread may come from that."], "conventions": "The reaction energy is the end's less the start's. Each is this route's own local minimum, with the reactants or the products side by side, and their lowest form can lie well under it. Atoms keep their numbers in the clean stack, but for added ones and the site's own H, which follow those, and z runs across the layers. Each near atom is given in one periodic image, so a bond may cross the cell's edge. An IAO charge is an atom's charge in our DFT code's intrinsic atomic orbitals. This thin cell's gap is wider than the bulk's, so it can hold a carrier on atoms that it would leave in a thick layer.", "bonds_in_HSE06": {"broken": ["Ga5–O203", "Ga14–H246", "In25–O203", "Zn49–O61", "Zn54–O108", "O123–H247"], "formed": ["Ga14–O203", "Zn49–O178", "Zn52–O179", "Zn54–O61", "H246–H247"]}, "barrier_eV": {"HSE06": 1.09, "r²SCAN": 1.16}, "reverse_barrier_eV": {"HSE06": 0.39, "HISS": 0.39, "r²SCAN": 0.4}, "agreement_of_the_functionals": {"spread_of_the_barrier": "0.17 eV, or 16% of HSE06's barrier", "all_give_the_reaction_energy_one_sign": true}, "paths": {"HSE06": {"distance_along_it_angstrom": [0.0, 1.89, 3.91, 5.56, 7.38, 10.36, 10.71], "uncorrected_energy_eV": [0.0, 0.02, 0.3, 0.35, 1.21, 0.8, 0.79], "lengths_angstrom": {"Ga5–O203": [2.08, 2.14, 2.95, 2.95, 2.84, 2.67, 2.66], "Ga14–O203": [3.0, 2.89, 1.91, 1.88, 1.86, 1.89, 1.9], "Ga14–H246": [1.58, 1.6, 2.58, 2.9, 2.59, 3.07, 3.25], "In25–O203": [2.22, 2.27, 2.62, 2.7, 2.77, 2.74, 2.74], "In36–H246": [3.03, 3.1, 2.62, 2.18, 3.03, 2.93, 3.02], "Zn49–O61": [2.16, 2.13, 2.45, 2.83, 2.79, 2.8, 2.81], "Zn49–O178": [2.38, 2.44, 2.12, 2.06, 2.05, 2.07, 2.07], "Zn52–O179": [2.64, 2.46, 2.28, 2.28, 2.26, 2.26, 2.26], "Zn54–O61": [2.82, 2.83, 2.18, 2.16, 2.13, 2.16, 2.17], "Zn54–O108": [2.21, 2.19, 2.79, 2.95, 2.96, 2.99, 2.99], "Zn56–H246": [2.26, 2.02, 1.63, 1.68, 1.73, 3.39, 3.53], "O123–H247": [0.97, 0.97, 0.98, 0.98, 1.36, 3.41, 3.62], "H246–H247": [2.72, 2.69, 2.35, 2.38, 0.91, 0.75, 0.75]}}, "r²SCAN": {"distance_along_it_angstrom": [0.0, 1.96, 3.62, 5.27, 6.81, 8.94, 10.17], "uncorrected_energy_eV": [0.0, 0.09, 0.4, 0.51, 1.27, 0.94, 0.84], "lengths_angstrom": {"Ga5–O203": [2.06, 2.22, 2.91, 2.88, 2.81, 2.64, 2.61], "Ga14–O203": [3.03, 2.77, 1.92, 1.9, 1.86, 1.9, 1.91], "Ga14–H246": [1.58, 1.62, 2.51, 2.72, 2.58, 2.73, 3.22], "In25–O203": [2.22, 2.29, 2.57, 2.63, 2.74, 2.73, 2.72], "In36–H246": [3.02, 3.11, 2.67, 2.39, 3.04, 2.89, 2.99], "Zn49–O61": [2.15, 2.12, 2.41, 2.69, 2.73, 2.72, 2.76], "Zn52–O179": [2.67, 2.42, 2.29, 2.27, 2.27, 2.27, 2.27], "Zn54–O61": [2.79, 2.66, 2.19, 2.17, 2.14, 2.17, 2.18], "Zn54–O108": [2.21, 2.3, 2.75, 2.84, 2.88, 2.89, 2.91], "Zn56–H246": [2.26, 1.85, 1.62, 1.64, 1.71, 2.92, 3.51], "O123–H247": [0.98, 0.97, 0.98, 0.98, 1.37, 2.77, 3.62], "H246–H247": [2.72, 2.62, 2.38, 2.31, 0.91, 0.75, 0.75]}}}, "hydrogen's_vibrations_in_r²SCAN": {"moving_atoms_with_all_others_held": ["H246", "H247"], "harmonic_modes_per_cm": {"start": [626, 641, 866, 938, 1830, 3373], "top": ["397i", 514, 933, 1110, 1482, 2091], "end": [239, 254, 349, 421, 604, 4200]}, "zero_point_energy_to_add_eV": {"barrier": {"H": -0.133, "D": -0.094}, "reverse_barrier": {"H": 0.004, "D": 0.003}, "reaction_energy": {"H": -0.137, "D": -0.097}}}, "rates": {"about": "Estimates as (kT/h) exp(−barrier/kT), with any zero-point term above, and with no entropy or tunnelling. They are for atoms that already lie as at that end, so the supply of a reactant isn't in them. A barrier under 0.15 eV has none, nor has a path with no top between its ends, or an end that is held or that lies over a dip. The isotope ratio is from the harmonic partition functions of the modes above. An error of 0.1 eV is a factor of 18 at 125 °C, and of 6 at 400 °C.", "forward at 125 °C": {"log10_per_second": {"HSE06": 0.8, "r²SCAN": -0.1}, "spread_in_decades": 2.2, "rate_over_that_with_D_for_every_moving_H": 3.4}, "forward at 400 °C": {"log10_per_second": {"HSE06": 6.0, "r²SCAN": 5.5}, "spread_in_decades": 1.2, "rate_over_that_with_D_for_every_moving_H": 2.3}, "reverse at 125 °C": {"log10_per_second": {"HSE06": 7.9, "HISS": 7.9, "r²SCAN": 7.8}, "spread_in_decades": 0.1, "rate_over_that_with_D_for_every_moving_H": 1.9}, "reverse at 400 °C": {"log10_per_second": {"HSE06": 10.2, "HISS": 10.2, "r²SCAN": 10.1}, "spread_in_decades": 0.1, "rate_over_that_with_D_for_every_moving_H": 1.9}}, "electrons_in_HSE06": {"gap of amorphous InGaZnO₄, eV": 2.62, "start": {"iao_charges": {"H246": -0.22, "H247": 0.37, "Ga14": 0.93, "Zn56": 1.54, "In36": 1.25, "O123": -0.73}}, "top": {"iao_charges": {"H246": -0.29, "H247": 0.21, "Ga14": 1.08, "Zn56": 1.53, "In36": 1.25, "O123": -0.81}}, "end": {"iao_charges": {"H246": 0.09, "H247": -0.04, "Ga14": 1.07, "Zn56": 1.53, "In36": 1.25, "O123": -0.84}}}, "ends_in_HSE06": {"start": [{"atom": "H246", "bonds_angstrom": {"Ga14": 1.582}}, {"atom": "H247", "bonds_angstrom": {"O123": 0.974}}, {"atom": "Ga14", "bonds_angstrom": {"H246": 1.582, "O61": 1.793, "O72": 1.861, "O123": 1.929}, "bond_angles_degrees": [99.7, 104.7, 104.9, 109.3, 112.3, 123.6]}, {"atom": "Zn56", "bonds_angstrom": {"O63": 1.906, "O67": 1.948, "O194": 1.988, "O105": 2.179}, "bond_angles_degrees": [73.7, 80.4, 98.7, 104.0, 151.7, 165.7]}, {"atom": "In36", "bonds_angstrom": {"O209": 2.076, "O66": 2.081, "O63": 2.12, "O243": 2.152, "O85": 2.162}}, {"atom": "O123", "bonds_angstrom": {"H247": 0.974, "Ga14": 1.929, "In25": 2.226, "In30": 2.447}, "bond_angles_degrees": [91.1, 104.6, 106.0, 110.8, 111.5, 131.3]}], "end": [{"atom": "H246", "bonds_angstrom": {"H247": 0.754}}, {"atom": "H247", "bonds_angstrom": {"H246": 0.754}}, {"atom": "Ga14", "bonds_angstrom": {"O61": 1.783, "O123": 1.814, "O72": 1.862, "O203": 1.895}, "bond_angles_degrees": [99.1, 101.2, 104.5, 111.9, 115.6, 120.5]}, {"atom": "Zn56", "bonds_angstrom": {"O63": 1.903, "O67": 1.952, "O194": 1.989, "O105": 2.105}, "bond_angles_degrees": [75.0, 79.8, 101.7, 101.8, 153.8, 169.4]}, {"atom": "In36", "bonds_angstrom": {"O209": 2.076, "O66": 2.081, "O243": 2.111, "O63": 2.127, "O85": 2.182}}, {"atom": "O123", "bonds_angstrom": {"Ga14": 1.814, "In25": 2.133, "In30": 2.187}, "bond_angles_degrees": [92.6, 94.9, 121.3]}]}, "near_atoms_in_HSE06_angstrom": {"start": {"H247": [0.3, -0.9, 0.59], "H246": [0.4, 1.35, -0.92], "O123": [-0.48, -1.11, 0.05], "Ga14": [-0.34, 0.07, -1.47], "Zn56": [0.38, 2.18, 1.19], "O243": [1.96, -0.31, 1.04], "O61": [-2.04, 0.07, -2.02], "O105": [0.55, 0.82, 2.89], "O72": [0.79, -0.82, -2.66], "O194": [-1.46, 1.95, 1.91], "In30": [-2.39, -1.69, 1.46], "Zn53": [2.58, -2.05, 0.0], "Si174": [1.64, -0.38, 2.65], "Si149": [-1.12, 0.87, 3.1], "O107": [-1.66, -0.59, 2.91], "In36": [3.28, 1.0, -0.05], "In25": [-0.4, -3.18], "O63": [2.23, 2.55, 0.94], "O85": [3.38, -0.8, -1.24], "O67": [-0.53, 3.59, 0.21], "O244": [-1.82, 2.96], "O203": [-1.44, -2.49, -2.59], "O202": [-2.36, -3.24, -0.08], "O184": [0.12, -3.7, 1.41], "Ga1": [-2.38, 3.35, 0.95], "In37": [0.13, 4.05, -1.73], "Ga5": [-0.17, -1.71, -4.04], "Zn49": [-3.19, -1.58, -2.81], "O208": [3.22, 0.43, -3.82], "Zn54": [-2.86, 0.88, -4.6], "O209": [4.23, 2.24, -1.42], "Si165": [2.66, 4.04, 1.49], "O214": [1.05, 2.37, -4.31], "O178": [-4.83, -0.09, -1.95], "O66": [5.11, 1.09, 0.94], "Zn52": [-0.22, 5.37, 1.24], "O179": [-0.26, 4.97, 3.84], "O108": [-4.98, 0.69, -5.18]}, "top, those over 0.1 Å from the start": {"H247": [0.0, 0.0, 0.0], "H246": [0.27, 0.82, -0.28], "O123": [-0.55, -1.24, -0.08], "Ga14": [-0.85, -0.88, -1.88], "Zn56": [0.3, 2.0, 0.98], "O243": [2.14, -0.34, 1.1], "O61": [-1.91, 0.52, -2.17], "O72": [0.69, -0.92, -2.91], "In30": [-2.3, -1.67, 1.38], "Zn53": [2.45, -2.0, 0.07], "In25": [-0.32, -3.4, -0.42], "O203": [-1.84, -2.33, -2.48], "O184": [0.12, -3.8, 1.63], "In37": [0.07, 4.16, -1.68], "Ga5": [-0.02, -1.67, -4.56], "Zn49": [-3.59, -1.6, -2.88], "O208": [3.13, 0.45, -3.76], "Zn54": [-2.47, 0.98, -4.17], "O178": [-4.76, -0.16, -1.99], "Zn52": [-0.22, 5.23, 1.56], "O108": [-5.24, 0.63, -5.14]}, "end, those over 0.1 Å from the start": {"H247": [0.94, 1.63, -1.38], "H246": [1.21, 1.66, -2.09], "O123": [-0.54, -1.37, 0.0], "Ga14": [-0.8, -0.87, -1.72], "Zn56": [0.38, 2.16, 1.31], "O61": [-1.86, 0.5, -2.12], "O72": [0.72, -0.91, -2.81], "In30": [-2.23, -1.7, 1.35], "Zn53": [2.3, -1.95, 0.05], "In25": [-0.37, -3.45, -0.44], "O203": [-1.76, -2.31, -2.5], "O202": [-2.43, -3.42, -0.15], "O184": [0.1, -3.82, 1.62], "Ga5": [-0.01, -1.64, -4.4], "Zn49": [-3.54, -1.62, -2.86], "O208": [3.12, 0.47, -3.74], "Zn54": [-2.43, 0.96, -4.16], "O178": [-4.74, -0.17, -1.98], "Zn52": [-0.23, 5.23, 1.56], "O108": [-5.24, 0.62, -5.13]}}, "run_times": ["r²SCAN relaxation in our DFT code (245 atoms): 102 s on 16 vCPUs (AMD EPYC).", "r²SCAN single point with a search for lower states in our DFT code, 4 runs (245 to 246 atoms): 126 to 229 s each on 16 vCPUs (AMD EPYC).", "sketches of the reaction's routes from a model of springs: 7 s on 2 vCPUs (AMD EPYC).", "searches for saddles and their ends with a learned potential, and not DFT (246 atoms): 44 s on one shared H100.", "r²SCAN single point in our DFT code, 4 runs (246 atoms): 48 to 84 s each on 16 vCPUs (AMD EPYC).", "r²SCAN relaxation of a reaction's end in our DFT code, 8 runs (246 atoms): 129 to 277 s each on 16 vCPUs (AMD EPYC, Intel Xeon).", "r²SCAN elastic band in our DFT code (246 atoms): 1,991 s on 16 vCPUs (AMD EPYC).", "HSE06 relaxation in our DFT code (245 atoms): 22 s on one H200.", "HSE06 single point with a search for lower states in our DFT code, 4 runs (245 to 246 atoms): 36 to 41 s each on one H200.", "HSE06 relaxation of a reaction's end in our DFT code, 2 runs (246 atoms): 26 to 31 s each on one H200.", "HSE06 elastic band in our DFT code (246 atoms): 159 s on one H200.", "HISS single point with a search for lower states in our DFT code, 4 runs (245 to 246 atoms): 53 to 61 s each on one H200.", "r²SCAN displacements of hydrogen in our DFT code, 3 runs (246 atoms): 443 to 507 s each on 16 vCPUs (AMD EPYC)."]}